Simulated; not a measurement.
{"material": "amorphous SiO₂/largely crystalline HfO₂ with an oxide layer of 75% Al and 25% Nb", "family": "dipole layers between amorphous silica and largely crystalline hafnia", "design": {"dopant": "Nb", "codopant": "Al", "share": 75}, "added_cations_1e14_per_cm2": {"Al": 5.44, "Nb": 1.81}, "method": "Learned potentials made this structure. NEP89 quenched the two films, and PET-MAD relaxed them, and then, with every mass set to 25 u, melted the middle of the stack at 5000 K, held it at 3200 K for 4.5 ps, cooled it to 1400 K in 9 ps and then to 100 K, and relaxed it. r²SCAN at 500 eV (PAW, Γ point, dipole correction) then relaxed it for up to 12 steps, towards 0.12 eV/Å. Atoms tagged 0 stayed where the potentials put them, and those tagged 2 moved as one body. The undoped stacks' and crystalline oxides' values were calculated beforehand in the DFT code, with the same PAW files. A threshold shift is the vacuum step of a blank, which is the same stack with a layer of HfO₂, less this stack's.", "check_against_measurements": "This method missed its check: for six elements, differences between mean shifts were 0.32 V off, where 0.25 was allowed and predicting no change gives 0.44. That supports a large change's direction, and not its size. The other quantities are unchecked. Measured with Al alone, in other stacks: +40 mV for each 10¹⁴/cm² (Suarez-Segovia et al., IEEE Electron Device Letters), and +0.12 V for 0.56 nm of its oxide (Zheng et al., IEEE Transactions on Electron Devices, 2022). No measured shift was compared for Nb.", "limits": "There is no silicon channel, gate metal or fixed charge, and the layer was put at the interface by hand. The potentials have no explicit long-range electrostatics. PET-MAD's energies favour large dipoles more than r²SCAN's do, so it probably exaggerates differences between layers. The slab's free faces can set its gap. The melt's height is fixed by an assumed volume for each oxide, which the added thickness mostly repeats.", "note": "This is one small glass. Its step scatters from glass to glass by 0.6 to 1.2 V, depending on the layer, so only the mean of many is a prediction. A state's shares are as the DFT code divides it among the atoms, and another division would give other shares.", "zero_of_the_shifts": "The blank only adds HfO₂ to HfO₂, which should shift nothing, yet its vacuum step lies 0.26 ± 0.05 V from that of the stack with no layer, for an unknown cause. So the zero of these shifts is unsure by about that much, and those from the blank were mostly more negative than the measured ones.", "threshold_shift_of_all_cells_V": {"mean": 0.291, "standard_error": 0.074, "cells": 128, "mean_from_the_stack_with_no_layer": 0.556}, "r2SCAN": {"vacuum_step_hafnia_less_silica_eV": -2.087, "slab_gap_eV": 3.449, "highest_filled_state_shares": {"O": 0.96, "Si": 0.03, "Hf": 0.01, "Al": 0.0, "Nb": 0.0}, "lowest_empty_state_shares": {"O": 0.33, "Si": 0.0, "Hf": 0.14, "Al": 0.01, "Nb": 0.52}, "threshold_shift_V": 1.353, "largest_force_left_eV_per_angstrom": 0.094, "dopants": {"Al": {"effective_coordination_number": 3.92, "oxygen_bond_angstrom": 1.772, "share_of_its_oxygens_on_Si": 0.33, "share_of_its_oxygens_on_Hf": 0.5}, "Nb": {"effective_coordination_number": 4.82, "oxygen_bond_angstrom": 1.944, "share_of_its_oxygens_on_Si": 0.0, "share_of_its_oxygens_on_Hf": 0.91}}, "Si_O_Si_bridges": 42, "oxygens_on_one_Si": 12, "O_O_bonds": 0}, "structure_from_the_learned_potentials": {"cell_angstrom": [10.5, 10.5, 29.0], "elements": "O O Si O O O O O O O Si O O O Si Si O O Si Si O O Si Si O O Si O Si Si O Si Si Si Si Si O Si Si O Si O Si O O O O O Si O O O O O O Si O O O O O O O Si O O Si O O O O O O Hf Hf Hf O O O Hf O O O O O Hf O O O Hf Hf Hf O O O Hf O O O O O Hf O O O O O O O Hf O O O O Hf O Hf O O Hf Hf O O O Hf O O O O O Hf O Hf Hf Hf Hf O Hf O O O Hf O Hf O O Al O O O O Nb O Nb Al O Al Al O O O Al O O O Al", "tags": "1010001011010010111101101000001110001111111110101111000010000010000101112211222121112211111212222121121221212212111112122111222222211112111222211111111111111111111111", "positions_angstrom": [[8.464, 8.815, 10.14], [10.096, 2.97, 6.198], [0.129, 0.695, 14.983], [10.276, 7.886, 8.321], [8.275, 9.634, 7.678], [0.673, 5.413, 7.44], [8.463, 5.303, 10.311], [6.567, 9.819, 5.533], [1.116, 6.487, 9.91], [0.225, 2.306, 14.612], [7.968, 6.648, 6.547], [5.175, 7.186, 13.042], [10.433, 0.871, 7.743], [6.603, 4.826, 8.539], [6.148, 7.606, 11.861], [10.237, 1.318, 6.188], [4.42, 4.424, 13.318], [1.517, 4.285, 15.743], [6.58, 10.408, 12.317], [1.3, 5.618, 11.254], [8.426, 7.992, 5.691], [3.644, 2.691, 11.329], [7.264, 2.779, 11.692], [3.906, 7.888, 8.097], [1.165, 6.42, 12.648], [9.047, 0.356, 5.564], [1.273, 0.52, 8.574], [5.052, 3.951, 6.717], [8.095, 9.594, 6.065], [8.754, 8.41, 8.63], [6.353, 3.96, 11.026], [2.869, 9.488, 10.422], [3.392, 1.889, 9.958], [2.573, 0.771, 6.034], [4.541, 2.48, 7.168], [5.128, 10.182, 6.198], [9.585, 8.301, 15.179], [1.68, 3.024, 14.572], [8.732, 8.711, 11.725], [7.722, 7.611, 12.425], [6.851, 5.214, 10.097], [5.937, 9.189, 11.442], [3.316, 3.966, 12.254], [2.843, 5.103, 11.212], [1.975, 3.622, 13.14], [2.347, 10.496, 7.469], [3.721, 0.365, 10.373], [4.578, 6.407, 7.948], [9.44, 3.993, 10.191], [0.271, 4.354, 11.022], [6.134, 6.584, 10.594], [8.655, 2.718, 10.837], [7.896, 7.128, 8.116], [5.435, 1.147, 6.88], [3.135, 2.264, 6.372], [9.962, 4.317, 7.16], [8.23, 10.086, 12.487], [4.354, 2.448, 8.775], [2.32, 7.533, 7.858], [6.473, 6.124, 6.19], [8.878, 5.3, 6.437], [1.109, 0.936, 5.353], [3.839, 8.457, 9.607], [0.96, 6.769, 8.334], [9.624, 3.639, 8.607], [4.681, 8.892, 7.083], [5.628, 5.337, 7.341], [1.864, 1.868, 9.323], [3.78, 10.468, 5.274], [2.594, 8.947, 11.914], [2.824, 2.034, 15.065], [0.692, 10.242, 13.855], [5.699, 5.623, 21.715], [6.954, 2.121, 23.297], [7.678, 9.436, 14.937], [10.344, 2.27, 19.343], [8.422, 5.625, 21.902], [5.7, 2.122, 21.715], [5.662, 0.372, 23.671], [5.165, 0.029, 17.584], [5.66, 7.378, 23.671], [10.173, 6.119, 17.349], [6.683, 3.687, 19.523], [9.709, 9.072, 17.859], [0.407, 3.874, 23.663], [9.538, 7.373, 22.19], [6.635, 10.128, 19.145], [4.167, 7.412, 20.166], [3.975, 3.75, 20.086], [6.6, 1.645, 19.86], [1.247, 8.365, 13.205], [6.956, 9.12, 23.297], [9.682, 0.298, 20.149], [3.174, 2.124, 21.911], [5.702, 9.118, 21.713], [9.536, 3.873, 22.189], [0.408, 0.373, 23.664], [10.017, 7.402, 19.992], [8.424, 9.122, 21.903], [7.427, 7.063, 19.696], [6.52, 5.395, 14.837], [4.286, 7.376, 22.201], [8.989, 5.007, 15.255], [8.103, 7.372, 23.72], [2.848, 3.874, 23.723], [3.883, 6.278, 15.504], [5.66, 3.876, 23.672], [9.032, 0.551, 15.386], [8.101, 3.873, 23.715], [1.699, 9.122, 23.296], [8.372, 1.717, 18.835], [0.406, 7.373, 23.664], [4.882, 8.536, 17.954], [9.508, 4.029, 20.015], [8.928, 5.883, 19.254], [7.134, 7.822, 15.858], [8.069, 1.655, 16.9], [0.45, 5.617, 21.707], [9.812, 2.98, 17.266], [1.7, 5.621, 23.295], [6.955, 5.623, 23.296], [6.013, 1.944, 17.943], [4.576, 0.716, 20.011], [7.641, 5.409, 17.542], [9.537, 0.374, 22.191], [3.172, 9.126, 21.911], [2.847, 0.374, 23.726], [3.172, 5.625, 21.909], [0.446, 2.121, 21.709], [8.103, 0.372, 23.718], [4.288, 0.374, 22.202], [0.961, 0.392, 16.352], [3.257, 7.927, 16.739], [0.389, 9.328, 19.55], [5.988, 8.313, 19.671], [4.288, 3.876, 22.2], [1.535, 3.249, 18.954], [3.596, 5.62, 19.493], [4.369, 3.886, 16.992], [0.449, 9.119, 21.709], [8.42, 2.122, 21.902], [1.701, 2.123, 23.295], [2.846, 7.374, 23.724], [2.974, 1.962, 19.441], [10.242, 8.473, 12.001], [1.692, 8.493, 17.968], [7.604, 4.018, 14.617], [7.148, 3.199, 16.126], [1.668, 7.923, 15.408], [1.399, 9.846, 9.708], [1.502, 0.622, 19.499], [6.086, 4.146, 17.822], [3.746, 9.821, 16.102], [0.109, 7.969, 16.678], [7.694, 6.204, 15.917], [3.494, 1.272, 17.647], [4.964, 5.863, 14.113], [10.258, 4.474, 16.414], [5.276, 5.725, 18.533], [6.454, 1.36, 11.635], [6.818, 0.043, 16.418], [3.11, 4.939, 16.418], [6.179, 10.203, 13.862], [7.628, 3.099, 13.221], [2.669, 6.017, 17.768], [2.663, 0.737, 16.196]]}, "structure_after_r2SCAN": {"cell_angstrom": [10.5, 10.5, 29.0], "elements": "O O Si O O O O O O O Si O O O Si Si O O Si Si O O Si Si O O Si O Si Si O Si Si Si Si Si O Si Si O Si O Si O O O O O Si O O O O O O Si O O O O O O O Si O O Si O O O O O O Hf Hf Hf O O O Hf O O O O O Hf O O O Hf Hf Hf O O O Hf O O O O O Hf O O O O O O O Hf O O O O Hf O Hf O O Hf Hf O O O Hf O O O O O Hf O Hf Hf Hf Hf O Hf O O O Hf O Hf O O Al O O O O Nb O Nb Al O Al Al O O O Al O O O Al", "tags": "1010001011010010111101101000001110001111111110101111000010000010000101112211222121112211111212222121121221212212111112122111222222211112111222211111111111111111111111", "positions_angstrom": [[8.444, 8.782, 10.145], [10.096, 2.97, 6.198], [0.112, 0.595, 14.868], [10.276, 7.886, 8.321], [8.275, 9.634, 7.678], [0.673, 5.413, 7.44], [8.445, 5.245, 10.351], [6.567, 9.819, 5.533], [1.116, 6.468, 9.908], [0.201, 2.202, 14.485], [7.968, 6.648, 6.547], [5.12, 7.13, 13.016], [10.433, 0.871, 7.743], [6.603, 4.826, 8.539], [6.104, 7.521, 11.834], [10.237, 1.318, 6.188], [4.404, 4.344, 13.261], [1.501, 4.159, 15.632], [6.561, 10.31, 12.238], [1.337, 5.549, 11.206], [8.426, 7.992, 5.691], [3.688, 2.584, 11.329], [7.269, 2.656, 11.613], [3.906, 7.888, 8.097], [1.27, 6.318, 12.623], [9.047, 0.356, 5.564], [1.273, 0.52, 8.574], [5.052, 3.951, 6.717], [8.095, 9.594, 6.065], [8.754, 8.41, 8.63], [6.354, 3.848, 10.983], [2.858, 9.458, 10.397], [3.405, 1.842, 9.934], [2.573, 0.771, 6.034], [4.541, 2.48, 7.168], [5.128, 10.182, 6.198], [9.567, 8.158, 15.061], [1.661, 2.911, 14.452], [8.714, 8.58, 11.713], [7.673, 7.506, 12.416], [6.84, 5.136, 10.1], [5.925, 9.086, 11.378], [3.319, 3.883, 12.185], [2.863, 4.989, 11.103], [1.96, 3.548, 13.042], [2.347, 10.496, 7.469], [3.739, 0.314, 10.32], [4.578, 6.407, 7.948], [9.445, 3.958, 10.187], [0.277, 4.312, 11.011], [6.088, 6.479, 10.598], [8.689, 2.658, 10.816], [7.896, 7.128, 8.116], [5.435, 1.147, 6.88], [3.135, 2.264, 6.372], [9.962, 4.317, 7.16], [8.206, 9.946, 12.503], [4.354, 2.448, 8.775], [2.32, 7.533, 7.858], [6.473, 6.124, 6.19], [8.878, 5.3, 6.437], [1.109, 0.936, 5.353], [3.834, 8.412, 9.618], [0.96, 6.769, 8.334], [9.624, 3.639, 8.607], [4.681, 8.892, 7.083], [5.628, 5.337, 7.341], [1.866, 1.855, 9.335], [3.78, 10.468, 5.274], [2.597, 8.917, 11.893], [2.804, 1.915, 14.927], [0.67, 10.142, 13.742], [5.717, 5.443, 21.556], [6.972, 1.941, 23.137], [7.655, 9.326, 14.791], [10.351, 2.109, 19.159], [8.44, 5.445, 21.742], [5.718, 1.942, 21.555], [5.68, 0.192, 23.512], [5.156, -0.114, 17.441], [5.678, 7.198, 23.511], [10.173, 5.973, 17.211], [6.723, 3.549, 19.365], [9.711, 8.929, 17.717], [0.425, 3.694, 23.503], [9.556, 7.194, 22.03], [6.629, 9.975, 18.993], [4.177, 7.246, 20.017], [4.005, 3.575, 19.928], [6.621, 1.494, 19.697], [1.259, 8.264, 13.143], [6.974, 8.94, 23.137], [9.694, 0.123, 19.998], [3.192, 1.944, 21.751], [5.72, 8.939, 21.553], [9.554, 3.694, 22.029], [0.426, 0.193, 23.504], [10.024, 7.218, 19.837], [8.442, 8.943, 21.743], [7.443, 6.927, 19.588], [6.504, 5.29, 14.743], [4.304, 7.196, 22.041], [8.976, 4.892, 15.112], [8.121, 7.192, 23.56], [2.866, 3.694, 23.563], [3.865, 6.156, 15.422], [5.678, 3.696, 23.512], [9.021, 0.428, 15.267], [8.119, 3.694, 23.555], [1.717, 8.942, 23.137], [8.382, 1.52, 18.669], [0.424, 7.193, 23.504], [4.871, 8.394, 17.808], [9.519, 3.841, 19.868], [8.906, 5.711, 19.12], [7.118, 7.713, 15.723], [8.039, 1.533, 16.748], [0.468, 5.438, 21.547], [9.788, 2.86, 17.122], [1.718, 5.441, 23.136], [6.973, 5.444, 23.136], [6.011, 1.805, 17.796], [4.581, 0.555, 19.846], [7.65, 5.302, 17.406], [9.555, 0.194, 22.031], [3.19, 8.946, 21.751], [2.866, 0.194, 23.566], [3.19, 5.445, 21.75], [0.465, 1.942, 21.549], [8.121, 0.192, 23.558], [4.306, 0.194, 22.042], [0.957, 0.296, 16.231], [3.256, 7.802, 16.619], [0.395, 9.16, 19.396], [5.992, 8.157, 19.503], [4.306, 3.696, 22.04], [1.546, 3.086, 18.782], [3.613, 5.448, 19.352], [4.347, 3.756, 16.888], [0.467, 8.939, 21.549], [8.438, 1.943, 21.743], [1.719, 1.943, 23.135], [2.864, 7.194, 23.564], [2.974, 1.796, 19.275], [10.208, 8.275, 11.994], [1.693, 8.345, 17.841], [7.58, 3.915, 14.5], [7.124, 3.097, 16.005], [1.662, 7.81, 15.293], [1.392, 9.834, 9.7], [1.521, 0.45, 19.354], [6.081, 4.009, 17.676], [3.738, 9.679, 15.95], [0.099, 7.821, 16.54], [7.706, 6.106, 15.787], [3.493, 1.13, 17.482], [4.947, 5.774, 14.044], [10.24, 4.35, 16.267], [5.294, 5.599, 18.389], [6.501, 1.224, 11.488], [6.812, -0.083, 16.286], [3.086, 4.808, 16.31], [6.122, 10.142, 13.775], [7.562, 2.909, 13.17], [2.658, 5.877, 17.663], [2.664, 0.596, 16.03]]}, "run_times": ["melt and quench of 2 cells with the learned potential PET-MAD, 64 runs (166 atoms): 2,433 to 7,485 s each on 4 vCPUs (AMD EPYC, Intel Xeon).", "r²SCAN relaxation, 128 runs (166 atoms): 93 to 1,123 s each on 16 vCPUs (AMD EPYC, Intel Xeon).", "HSE06 single point, 4 runs (166 atoms): 483 to 681 s each on 16 vCPUs (AMD EPYC)."]}